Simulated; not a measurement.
{"fragment": "Ru(EtCp)(dmpd)", "formula": "RuC14H20", "abbreviations": {"dmpd": "2,4-dimethylpentadienyl, C7H11", "EtCp": "ethylcyclopentadienyl, C7H9"}, "face": "Ru(10-11)", "about": "Part of a network of reactions for the thermal atomic layer deposition of Ru on itself. The slab was cut from the crystal at rev-vdW-DF2's lattice (a = 2.711, c = 4.276 Å), and is 6.5 Å thick, with its lowest 50% of atoms held. In rev-vdW-DF2 its surface energy is 10% above that of the lowest face that was tried, (0001). In rev-vdW-DF2's tests of this slab with Cl, CO and an adatom, a finer k-mesh than the energies' moved an energy of adsorption by up to 0.02 eV (1.0%), a wider cell (where the site was the same) by 0.008 eV (0.4%), and more held layers by 0.09 eV (4.8%), where the percentages are of those energies' mean size.", "method": "Plane-wave PAW DFT. rev-vdW-DF2 made the structures and vibrations, from starts that learned potentials proposed, and r²SCAN+rVV10, optB88-vdW and RPBE are single points on those structures. optB88-vdW is close kin to rev-vdW-DF2, so their agreement shows little, and RPBE has no dispersion, so it binds large fragments too weakly. A star marks what is adsorbed. Each fragment is alone in its cell on a clean face, where a film that grows is crowded and rough. Energies are electronic, with no zero-point energy unless they say so. The slab is Ru96, with its lowest 48 atoms held, in a cell of 1.59 nm² by 25 Å, with a dipole correction. Its k-mesh is 2×2 shifted for structures and 2×2 shifted for energies, which are extrapolated from a Gaussian smearing of 0.2 eV. Each energy had a search for lower electronic states. rev-vdW-DF2's also tested for a magnet, and the other methods have spin only where it found one. Free molecules and solids were relaxed in rev-vdW-DF2 too, in cells and meshes of their own, and each method has one cutoff for them and the slab. Atoms count as bonded within 1.22 times the sum of their covalent radii plus 0.1 Å, and hollows of different stacking aren't told apart. Wavenumbers are with the slab held still, so by the reduced mass the stretch of a bond to one of its atoms is too low, by up to about half where that atom is much the lighter.", "search": "The learned potential PET-MAD relaxed 112 starts, which were made by bringing the free molecule down onto the face, so a form that lies behind a barrier isn't among them. It then tried 96 changes to the lowest. Another learned potential relaxed 144 more starts. DFT relaxed 4 of the proposed structures. Its metal stayed off the slab. ", "known_errors": ["Against 9 binding energies of H, O and small molecules on Ru, Rh and Ir, derived from measurements, the mean absolute error was 0.33 eV (29% of the mean size) in rev-vdW-DF2, 0.49 (43%) in r²SCAN+rVV10, 0.33 (29%) in optB88-vdW and 0.29 (25%) in RPBE. In rev-vdW-DF2, all of them were too strong. RPBE's error is mostly that of NH₃ and two alkanes, which it binds too weakly or not at all. In rev-vdW-DF2, 7 differences between them of over 0.2 eV (0.61 on average) were 25% off, and 100% had the right sign. So rev-vdW-DF2 missed our pass mark (0.2 eV and 25%, with differences under 50% off and 85% right in sign). Trends between faces are barely tested. No measured case had a halogen, a precursor or a large ligand, or was on Mo or a compound.", "In all 26 whole reactions that were checked against tabulated enthalpies (of metal halides, carbonyls and RuO₄), all four methods put the way from the gaseous precursor to the film too far uphill, by a mean 1.6 to 1.9 eV a molecule (47% to 57% of the mean size). Their spread doesn't show this error, and how it's shared among the steps is unknown.", "A random 75 early fragments were searched again, about three times as hard and from another seed. In rev-vdW-DF2 that found a state over 0.1 eV lower (3% of a mean formation energy) in 6 of them, by at most 0.8 eV. The larger ones among them had had about 50 to 65 starts on PET-MAD, where later ones have 112."], "adsorption_energy_eV": {"reaction": "Ru(EtCp)(dmpd)(g) → Ru(EtCp)(dmpd)*", "rev-vdW-DF2": -1.8, "r²SCAN+rVV10": -2.29, "optB88-vdW": -1.74, "RPBE": 0.75, "range": "3.04 eV, 185% of their mean size (0.55 eV without RPBE)", "signs": "differ, but only by RPBE's"}, "formation_energy_eV": {"reaction": "Ru(solid) + 14 CH4(g) → Ru(EtCp)(dmpd)* + 18 H2(g)", "rev-vdW-DF2": 12.33, "r²SCAN+rVV10": 13.5, "optB88-vdW": 12.34, "RPBE": 16.89, "range": "4.56 eV, 33% of their mean size (1.17 eV without RPBE)", "signs": "agree"}, "desorption": {"about": "Whole, by detailed balance with an ideal gas, assuming that every collision sticks with no barrier, on 15 sites a nm². It may react sooner. The adsorbate's atoms vibrate harmonically on a rigid slab, with imaginary modes and those under 50 cm⁻¹ raised to that, which understates the entropy of what is loosely bound.", "°C": [200, 300, 400], "rev-vdW-DF2_zero_point_change_on_adsorbing_eV": -0.16, "free_energy_of_adsorption_at_10_Pa_eV": {"rev-vdW-DF2": [-0.5, -0.21, 0.07], "r²SCAN+rVV10": [-0.99, -0.7, -0.41], "optB88-vdW": [-0.45, -0.16, 0.13]}, "log10_rate_constant_per_s": {"rev-vdW-DF2": [-1.7, 1.8, 4.1], "r²SCAN+rVV10": [-6.9, -2.5, 0.5], "optB88-vdW": [-1.1, 2.2, 4.5], "range": [5.8, 4.7, 4.0]}, "unbound_at_this_structure_or_too_weakly_bound_for_a_rate_in": ["RPBE"]}, "in_rev-vdW-DF2": {"bonded": "C to 1 Ru (×5)", "bonds_to_the_slab_Å": {"C2–Ru(s)": [2.22], "C5–Ru(s)": [2.23], "C10–Ru(s)": [2.25], "C12–Ru(s)": [2.28], "C13–Ru(s)": [2.17]}, "own_bonds_Å": {"Ru1–C2": 2.43, "Ru1–C5": 2.32, "C2–C5": 1.48, "C5–C6": 1.52, "Ru1–C10": 2.3, "C5–C10": 1.48, "Ru1–C12": 2.31, "C10–C12": 1.48, "Ru1–C13": 2.35, "C12–C13": 1.48, "Ru1–H15": 1.98, "C12–C16": 1.51, "C20–C24": 1.53, "Ru1–C27": 2.17, "C24–C27": 1.5, "Ru1–C28": 2.15, "C27–C28": 1.44, "Ru1–C30": 2.15, "C28–C30": 1.44, "Ru1–C32": 2.15, "C30–C32": 1.43, "Ru1–C34": 2.16, "C27–C34": 1.44, "C32–C34": 1.44}, "bader_charge_e": -0.15, "bader_charges_e": {"Ru1": 0.68, "C2": -0.26, "C5": -0.14, "C6": 0.03, "C10": -0.18, "C12": -0.14, "C13": -0.23, "C16": 0.01, "C20": 0.03, "C24": 0.07, "C27": -0.07, "C28": -0.11, "C30": -0.09, "C32": -0.1, "C34": -0.11}, "work_function_eV": {"clean": 5.2, "with_it": 3.68}, "d_band_centre_of_the_bonded_atoms_when_clean_eV": -1.38, "largest_move_of_a_slab_atom_Å": 0.12, "wavenumbers_cm-1": "31 35 44 58 83 92 97 111 136 168 180 186 205 220 235 259 267 275 296 324 353 361 370 383 389 398 406 422 454 461 550 567 580 598 621 707 763 773 805 806 813 819 840 852 863 875 884 886 936 952 963 973 987 1000 1004 1024 1026 1039 1041 1053 1104 1185 1190 1208 1240 1242 1260 1295 1313 1329 1343 1347 1354 1363 1369 1373 1374 1379 1412 1415 1426 1428 1440 1441 1447 2580 2658 2672 2885 2907 2913 2927 2948 2962 2980 2981 3014 3020 3023 3042 3065 3118 3128 3135 3144", "poses_and_their_eV_above_it_on_the_structures_mesh": [["C to 1 Ru (×5)", 0.0], ["C to 2 Ru (×2); C to 1 Ru (×2)", 0.09]], "structure_Å": "Ru1 0.00 0.00 3.64; C2 0.80 1.52 1.92; H3 1.50 2.24 2.34; H4 1.29 0.52 1.77; C5 -0.62 1.76 2.26; C6 -0.99 3.04 3.00; H7 -1.22 2.83 4.06; H8 -1.88 3.50 2.54; H9 -0.18 3.77 2.94; C10 -1.69 0.73 2.26; H11 -2.62 1.09 2.69; C12 -1.62 -0.74 2.17; C13 -0.39 -1.53 1.90; H14 -0.44 -2.54 2.32; H15 0.63 -1.09 2.11; C16 -2.80 -1.52 2.70; H17 -3.69 -0.89 2.81; H18 -3.05 -2.39 2.03; H19 -2.57 -1.99 3.67; C20 3.07 -2.23 3.74; H21 2.73 -1.81 2.77; H22 3.83 -1.54 4.15; H23 3.57 -3.18 3.51; C24 1.90 -2.44 4.70; H25 2.28 -2.88 5.64; H26 1.21 -3.19 4.28; C27 1.13 -1.21 5.04; C28 -0.27 -1.17 5.42; H29 -0.92 -2.04 5.50; C30 -0.63 0.20 5.69; H31 -1.61 0.55 6.00; C32 0.53 1.01 5.47; H33 0.58 2.09 5.57; C34 1.61 0.15 5.07; H35 2.61 0.47 4.81; Ru(s) -0.26 2.22 0.10; Ru(s) -2.04 0.14 0.11; Ru(s) -0.02 -1.57 -0.24"}, "run_times": ["a search for a fragment's poses with the learned potential PET-MAD (131 atoms): 1,392 s on 16 vCPUs (AMD EPYC).", "relaxations with a learned potential, and not DFT (131 atoms): 49 s on one shared H100.", "rev-vdW-DF2 relaxation of a slab, 5 runs (96 to 131 atoms): 107 to 2,189 s each on 16 vCPUs (AMD EPYC, Intel Xeon).", "rev-vdW-DF2 single point on a slab, with a search for lower electronic states, 4 runs (96 to 131 atoms): 45 to 919 s each on 16 vCPUs (AMD EPYC, Intel Xeon).", "r²SCAN+rVV10 single point on a slab, with a search for lower electronic states, 2 runs (96 to 131 atoms): 315 to 422 s each on 16 vCPUs (AMD EPYC, Intel Xeon).", "optB88-vdW single point on a slab, with a search for lower electronic states, 2 runs (96 to 131 atoms): 58 to 89 s each on 16 vCPUs (AMD EPYC).", "RPBE single point on a slab, with a search for lower electronic states, 2 runs (96 to 131 atoms): 39 to 88 s each on 16 vCPUs (AMD EPYC).", "rev-vdW-DF2 force constants of an adsorbate by finite differences in the DFT code, 6 runs (131 atoms): 1,067 to 5,200 s each on 16 vCPUs (AMD EPYC, Intel Xeon)."]}